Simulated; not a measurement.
{"formula": "ScCd", "space_group": "Pm-3m", "property": "Bader charges", "method": {"name": "r²SCAN, with Bader's analysis of the density", "program": "our DFT code", "known_error": "In our tests on over 100 crystals, our DFT code's and VASP's mean charges of an element differed by 0.01 e in the median, and by about 0.3 e at most, in perchlorates, where our DFT code's match a calculation with all the electrons."}, "notes": ["A Bader charge is not an oxidation state: in a salt it's usually smaller, and in an alloy it also counts how the atoms share the space.", "Our own script averages the atoms' charges, and gives any maximum of the density on a bond between two like atoms of a non-metal or metalloid to those atoms.", "Electrons between the atoms, as in an electride, count as an atom's unless the density has a maximum there."], "structure": {"cell": {"a": 3.522}, "sites": [["Sc", "1a", 0, 0, 0], ["Cd", "1b", 0.5, 0.5, 0.5]], "relaxed_in": "r²SCAN", "starting_structure": "a calculated one from the Materials Project"}, "values": {"mean_charges_e": {"Sc": 1.45, "Cd": -1.45}, "mean_basin_volumes_Å3": {"Sc": 13.2, "Cd": 30.5}}, "ground_state": {"method": "r²SCAN", "program": "our DFT code", "energy_above_hull_meV_per_atom": 0, "magnetic_order": "none"}, "run_times": {"this_property": ["Our DFT code, r²SCAN single point with Bader charges (2 atoms, 5,324 k-points): 3 s on 4 vCPUs (AMD EPYC)."]}}